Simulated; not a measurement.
{"material": "VB₂ on SiGe(001)", "family": "metallic compounds on silicon and germanium", "design": {"semiconductor": "SiGe", "face": "(001)", "contact": "VB2"}, "name": "VB₂ on SiGe(001)", "semiconductor": "SiGe", "semiconductor_face": "(001)", "contact": "VB2", "contact_structure": "relaxed from COD 2107290", "contact_space_group": "P6/mmm", "spin": "none, so any magnetic order is left out", "terminating_element": null, "segregated_element": null, "method": "Periodic cells of alternating semiconductor and contact, each with two interfaces and its own orientation of the contact, which takes the strain. The learned potential PET-MAD chose each cell's endings and arrangement. Our DFT code then relaxed all but the semiconductor's middle in r²SCAN (PAW, 480 eV). A barrier joins r²SCAN's Fermi level to the bulk's HSE06 band edges through the electrostatic potential in that middle, with spin–orbit coupling in the valence edge. It and the interface energy are means of the cell's two interfaces. The interface energy is against the bulk semiconductor and the strained contact, whose strain energy is the learned potential's, at the chemical potentials given, which are in the middle of any range that is left free, and against the pure element for any added atoms. That with no reservoir has each cell at the potentials that favour it least, of those that the two crystals allow. A relaxation has settled once its forces are under 0.12 eV/Å and the next step promises under 0.03 eV, or once they are under 0.35 eV/Å and two steps have gained under 0.03 eV.", "check_against_measurements": {"summary": "This method failed its comparison with measurements on such contacts. Against published barriers of 12 compound contacts on Si and Ge, half of them sputtered nitrides and most with one reading, it was 0.30 eV off (root mean square). The difference between two contacts was 0.36 eV off, which is worse than the 0.26 eV of predicting none, and had the right sign in only 7 of 18 pairs that differ by 0.2 eV or more. Three of the nitrides, including the worst miss, had an amorphous layer at the interface, which the calculation lacks, but it fails without them too. SiGe and interface energies are unchecked. So these values are this method's, and aren't known to be a real contact's.", "properties": {}}, "notes": ["every interface is clean and at 0 K; the search lets the outer 3 to 4 Å of each crystal mix, which for a reactive metal can take up most or all of the contact, as that may be only 11 Å thick", "the search is short and can miss the lowest arrangement, and the barriers have no image lowering or band bending", "the k-mesh is shifted to leave out the zone's centre, so states at a band's very edge aren't sampled; a negative barrier means that the Fermi level lies in the band, and its size is rough", "VASP supplied the band edges' small steps from the k-mesh to the true extrema, and the spin–orbit shift", "SiGe is an ordered crystal, which stands for the alloy with equal parts"], "electron_barrier_eV": 0.63, "hole_barrier_eV": 0.4, "hse06_band_gap_eV": 1.03, "interface_energy_J_per_m2": 1.8, "interface_energy_with_no_reservoir_J_per_m2": 2.61, "values_are": "means over the cells", "cells_without_a_result": 0, "barrier_standard_error_eV": 0.08, "barrier_standard_error_is": "from the 0.14 eV by which such a contact's cells usually scatter", "chemical_potentials_against_the_elements_eV": {"Si": 0.01, "Ge": 0.01, "V": -1.17, "B": -0.58}, "cells": [{"contact_face": "(10-11)", "contact_strains_percent": [-1.2, -1.5], "area_angstrom2": 92.2, "formula": "B112Ge50Si48V57", "electron_barrier_eV": 0.58, "hole_barrier_eV": 0.46, "interface_energy_J_per_m2": 1.77, "rough_electron_barriers_at_the_semiconductors_upper_and_lower_faces_from_the_field_in_its_middle_eV": [0.51, 0.64], "depth_of_the_deepest_atom_whose_bonding_differs_from_the_bulks_angstrom": 4.0, "k_mesh": [4, 2, 1], "largest_force_eV_per_angstrom": 0.056, "relaxation_settled": true, "thickest_mixed_layer_angstrom": 0.1, "contact_atoms": 169, "contact_atoms_over_3.6_angstrom_from_the_semiconductors": 120, "structure_from_the_learned_potential": {"lattice_angstrom": [[7.841, 0.0, 0.0], [0.0, 11.762, 0.0], [-1.209, -3.975, 37.049]], "species": ["B", "B", "B", "B", "B", "B", "B", "B", "V", "V", "V", "V", "V", "V", "V", "V", "B", "B", "B", "B", "B", "B", "B", "B", "B", "B", "B", "B", "B", "B", "B", "B", "V", "V", "V", "V", "V", "V", "V", "V", "B", "B", "B", "B", "B", "B", "B", "B", "Ge", "Ge", "Ge", "Ge", "Ge", "Ge", "Si", "Si", "Si", "Si", "Si", "Si", "Ge", "Ge", "Ge", "Ge", "Ge", "Ge", "Si", "Si", "Si", "Si", "Si", "Si", "Ge", "Ge", "Ge", "Ge", "Ge", "Ge", "Si", "Si", "Si", "Si", "Si", "Si", "Ge", "Ge", "Ge", "Ge", "Ge", "Ge", "Si", "Si", "Si", "Si", "Si", "Si", "Ge", "Ge", "Ge", "Ge", "Ge", "Ge", "Si", "Si", "Si", "Si", "Si", "Si", "Ge", "Ge", "Ge", "Ge", "Ge", "Ge", "Si", "Si", "Si", "Si", "Si", "Si", "Ge", "Ge", "Ge", "Ge", "Ge", "Ge", "Si", "Si", "Si", "Si", "Si", "Si", "Ge", "Ge", "Ge", "Ge", "Ge", "Ge", "Si", "Ge", "Si", "Ge", "Si", "Si", "Si", "Si", "V", "B", "B", "B", "B", "B", "B", "B", "B", "V", "V", "V", "V", "V", "V", "V", "V", "B", "B", "B", "B", "B", "B", "B", "B", "B", "B", "B", "B", "B", "B", "B", "B", "V", "V", "V", "V", "V", "V", "V", "V", "B", "B", "B", "B", "B", "B", "B", "B", "B", "B", "B", "B", "B", "B", "B", "B", "V", "V", "V", "V", "V", "V", "V", "V", "B", "B", "B", "B", "B", "B", "B", "B", "B", "B", "B", "B", "B", "B", "B", "B", "V", "V", "V", "V", "V", "V", "V", "V", "B", "B", "B", "B", "B", "B", "B", "B", "B", "B", "B", "B", "B", "B", "B", "B", "V", "V", "V", "V", "V", "V", "V", "V", "B", "B", "B", "B", "B", "B", "B", "B"], "cartesian_positions_angstrom": [[7.262, 5.614, -14.919], [3.341, 10.021, -14.918], [7.268, 2.669, -14.918], [3.349, 1.205, -14.917], [3.35, 4.144, -14.91], [7.271, 11.492, -14.909], [3.35, 7.083, -14.897], [7.271, 8.552, -14.895], [1.108, 4.144, -14.616], [5.028, 11.49, -14.613], [1.104, 1.203, -14.604], [5.025, 2.67, -14.603], [5.024, 5.61, -14.595], [1.103, 10.024, -14.593], [5.022, 8.557, -14.591], [1.101, 7.078, -14.591], [6.701, 4.137, -14.253], [2.781, 11.498, -14.251], [2.788, 2.677, -14.246], [6.707, 1.197, -14.244], [6.712, 10.024, -14.236], [2.79, 5.612, -14.237], [2.779, 8.549, -14.229], [6.701, 7.086, -14.228], [1.743, 5.608, -12.82], [5.665, 10.028, -12.82], [1.735, 2.687, -12.81], [5.654, 1.187, -12.805], [1.758, 11.5, -12.784], [5.68, 4.136, -12.783], [1.74, 8.545, -12.763], [5.66, 7.091, -12.765], [3.432, 10.038, -12.742], [7.352, 5.595, -12.742], [7.345, 2.655, -12.734], [3.422, 1.222, -12.73], [3.414, 7.069, -12.692], [7.334, 8.566, -12.687], [7.343, 11.503, -12.691], [3.421, 4.135, -12.693], [1.118, 4.147, -12.296], [5.038, 11.488, -12.29], [1.17, 1.216, -12.289], [5.088, 2.658, -12.286], [5.075, 5.612, -12.267], [1.154, 10.024, -12.263], [5.062, 8.564, -12.24], [1.142, 7.071, -12.236], [0.033, 6.0, -10.416], [3.96, 9.724, -10.412], [7.79, 1.451, -10.428], [3.866, 2.486, -10.424], [3.922, 5.446, -10.383], [7.842, 10.244, -10.378], [1.914, 1.955, -9.071], [5.836, 1.969, -9.073], [1.968, 5.876, -9.042], [5.892, 9.812, -9.035], [5.891, 5.87, -9.028], [1.972, 9.828, -9.024], [1.94, 7.85, -7.647], [5.856, 7.839, -7.641], [5.832, 0.018, -7.636], [1.912, 3.909, -7.638], [5.947, 3.911, -7.634], [2.023, 0.018, -7.627], [3.928, 0.004, -6.21], [3.924, 3.911, -6.28], [3.899, 7.85, -6.246], [0.001, 0.012, -6.276], [0.008, 3.919, -6.212], [-0.019, 7.834, -6.249], [3.921, 1.96, -4.852], [3.921, 5.881, -4.852], [3.921, 9.802, -4.852], [0.0, 1.96, -4.852], [0.0, 5.881, -4.852], [0.0, 9.802, -4.852], [5.881, 9.802, -3.465], [5.881, 1.96, -3.465], [5.881, 5.881, -3.465], [1.96, 9.802, -3.465], [1.96, 1.96, -3.465], [1.96, 5.881, -3.465], [5.881, 0.0, -2.079], [5.881, 3.921, -2.079], [5.881, 7.841, -2.079], [1.96, 0.0, -2.079], [1.96, 3.921, -2.079], [1.96, 7.841, -2.079], [0.0, 7.841, -0.693], [0.0, 0.0, -0.693], [0.0, 3.921, -0.693], [3.921, 7.841, -0.693], [3.921, 0.0, -0.693], [3.921, 3.921, -0.693], [0.0, 9.802, 0.693], [0.0, 1.96, 0.693], [0.0, 5.881, 0.693], [3.921, 9.802, 0.693], [3.921, 1.96, 0.693], [3.921, 5.881, 0.693], [1.96, 5.881, 2.079], [1.96, 9.802, 2.079], [1.96, 1.96, 2.079], [5.881, 5.881, 2.079], [5.881, 9.802, 2.079], [5.881, 1.96, 2.079], [1.96, 7.841, 3.465], [1.96, 0.0, 3.465], [1.96, 3.921, 3.465], [5.881, 7.841, 3.465], [5.881, 0.0, 3.465], [5.881, 3.921, 3.465], [3.921, 3.921, 4.852], [3.921, 7.841, 4.852], [3.921, 0.0, 4.852], [7.841, 3.921, 4.852], [7.841, 7.841, 4.852], [7.841, 0.0, 4.852], [3.871, 5.87, 6.256], [3.932, 9.813, 6.193], [3.979, 1.956, 6.276], [7.85, 5.874, 6.237], [7.879, 9.81, 6.197], [7.818, 1.951, 6.308], [5.904, 9.762, 7.529], [1.991, 9.879, 7.569], [5.87, 5.889, 7.581], [2.006, 1.933, 7.609], [1.915, 5.867, 7.703], [5.871, 1.945, 7.827], [1.897, 7.95, 8.924], [5.849, 7.847, 8.957], [1.968, 3.831, 9.063], [2.054, 0.012, 9.083], [5.766, 11.518, 9.098], [5.917, 4.119, 9.189], [7.809, 8.074, 10.337], [3.846, 7.976, 10.403], [3.889, 4.148, 10.527], [0.037, 11.708, 10.515], [3.862, 10.656, 10.565], [3.604, 1.557, 10.591], [0.11, 3.368, 10.606], [7.527, 5.777, 10.66], [5.974, 1.814, 10.652], [6.507, 0.192, 12.228], [2.535, 1.638, 12.251], [6.546, 8.962, 12.26], [2.577, 10.471, 12.259], [2.605, 7.522, 12.276], [6.52, 3.145, 12.272], [6.442, 6.03, 12.287], [2.62, 4.569, 12.299], [4.28, 0.187, 12.67], [0.34, 10.454, 12.697], [0.337, 1.646, 12.704], [4.241, 6.04, 12.708], [4.27, 8.997, 12.712], [0.334, 7.506, 12.718], [4.272, 3.09, 12.734], [0.356, 4.583, 12.747], [5.95, 10.45, 12.769], [2.017, 6.049, 12.794], [2.011, 8.989, 12.812], [5.925, 7.522, 12.844], [2.011, 3.116, 12.859], [2.006, 0.164, 12.862], [5.966, 1.651, 12.903], [5.93, 4.574, 12.917], [4.88, 10.461, 14.226], [0.952, 8.984, 14.244], [0.942, 0.165, 14.244], [4.866, 7.522, 14.25], [0.961, 6.049, 14.256], [0.954, 3.106, 14.267], [4.866, 1.636, 14.266], [4.858, 4.574, 14.276], [6.543, 0.169, 14.58], [2.632, 10.458, 14.592], [6.549, 6.044, 14.601], [6.551, 8.988, 14.6], [2.632, 1.635, 14.604], [2.63, 7.52, 14.605], [6.546, 3.103, 14.607], [2.628, 4.578, 14.617], [0.383, 10.457, 14.909], [4.3, 6.052, 14.918], [4.307, 0.16, 14.911], [4.31, 8.994, 14.916], [0.389, 1.634, 14.919], [0.39, 7.518, 14.925], [4.303, 3.105, 14.94], [0.392, 4.579, 14.941], [7.12, 10.459, 16.223], [3.2, 8.99, 16.225], [7.119, 1.635, 16.227], [3.198, 0.165, 16.224], [7.118, 4.579, 16.238], [3.195, 3.106, 16.24], [7.12, 7.519, 16.231], [3.199, 6.05, 16.234], [4.882, 1.634, 16.568], [0.962, 0.165, 16.562], [4.883, 4.578, 16.576], [0.963, 3.105, 16.572], [4.886, 7.52, 16.566], [0.964, 6.049, 16.571], [4.886, 10.46, 16.56], [0.965, 8.988, 16.564], [6.564, 0.166, 16.882], [2.645, 10.458, 16.885], [6.565, 3.105, 16.892], [2.644, 1.634, 16.89], [6.565, 6.049, 16.893], [2.645, 4.578, 16.896], [6.566, 8.99, 16.885], [2.646, 7.52, 16.888], [5.46, 0.167, 18.196], [1.54, 10.459, 18.196], [5.46, 3.107, 18.203], [1.539, 1.637, 18.201], [5.46, 6.048, 18.203], [1.539, 4.578, 18.205], [5.46, 8.989, 18.196], [1.54, 7.519, 18.199], [3.222, 3.107, 18.533], [7.142, 1.637, 18.528], [3.222, 6.048, 18.531], [7.142, 4.577, 18.534], [3.222, 8.989, 18.526], [7.143, 7.518, 18.529], [3.222, 0.167, 18.527], [7.143, 10.459, 18.524], [4.904, 1.637, 18.86], [0.984, 0.167, 18.856], [4.905, 4.577, 18.864], [0.984, 3.107, 18.863], [4.906, 7.518, 18.858], [0.984, 6.048, 18.862], [4.905, 10.459, 18.854], [0.984, 8.989, 18.856], [3.798, 1.639, 20.171], [7.718, 0.168, 20.164], [3.798, 4.577, 20.174], [7.719, 3.109, 20.173], [3.798, 7.518, 20.166], [7.718, 6.047, 20.173], [3.799, 10.46, 20.165], [7.719, 8.988, 20.166], [1.557, 4.577, 20.496], [5.478, 3.108, 20.495], [1.559, 7.518, 20.487], [5.479, 6.047, 20.495], [1.559, 10.459, 20.488], [5.479, 8.988, 20.488], [1.558, 1.638, 20.494], [5.479, 0.167, 20.486], [3.245, 3.108, 20.835], [7.165, 1.639, 20.824], [3.244, 6.046, 20.826], [7.166, 4.577, 20.836], [3.246, 8.99, 20.821], [7.167, 7.518, 20.829], [3.246, 0.168, 20.828], [7.166, 10.458, 20.82]]}, "structure_relaxed_in_r2scan": {"lattice_angstrom": [[7.841, 0.0, 0.0], [0.0, 11.762, 0.0], [-1.31, -3.966, 37.052]], "species": ["B", "B", "B", "B", "B", "B", "B", "B", "V", "V", "V", "V", "V", "V", "V", "V", "B", "B", "B", "B", "B", "B", "B", "B", "B", "B", "B", "B", "B", "B", "B", "B", "V", "V", "V", "V", "V", "V", "V", "V", "B", "B", "B", "B", "B", "B", "B", "B", "Ge", "Ge", "Ge", "Ge", "Ge", "Ge", "Si", "Si", "Si", "Si", "Si", "Si", "Ge", "Ge", "Ge", "Ge", "Ge", "Ge", "Si", "Si", "Si", "Si", "Si", "Si", "Ge", "Ge", "Ge", "Ge", "Ge", "Ge", "Si", "Si", "Si", "Si", "Si", "Si", "Ge", "Ge", "Ge", "Ge", "Ge", "Ge", "Si", "Si", "Si", "Si", "Si", "Si", "Ge", "Ge", "Ge", "Ge", "Ge", "Ge", "Si", "Si", "Si", "Si", "Si", "Si", "Ge", "Ge", "Ge", "Ge", "Ge", "Ge", "Si", "Si", "Si", "Si", "Si", "Si", "Ge", "Ge", "Ge", "Ge", "Ge", "Ge", "Si", "Si", "Si", "Si", "Si", "Si", "Ge", "Ge", "Ge", "Ge", "Ge", "Ge", "Si", "Ge", "Si", "Ge", "Si", "Si", "Si", "Si", "V", "B", "B", "B", "B", "B", "B", "B", "B", "V", "V", "V", "V", "V", "V", "V", "V", "B", "B", "B", "B", "B", "B", "B", "B", "B", "B", "B", "B", "B", "B", "B", "B", "V", "V", "V", "V", "V", "V", "V", "V", "B", "B", "B", "B", "B", "B", "B", "B", "B", "B", "B", "B", "B", "B", "B", "B", "V", "V", "V", "V", "V", "V", "V", "V", "B", "B", "B", "B", "B", "B", "B", "B", "B", "B", "B", "B", "B", "B", "B", "B", "V", "V", "V", "V", "V", "V", "V", "V", "B", "B", "B", "B", "B", "B", "B", "B", "B", "B", "B", "B", "B", "B", "B", "B", "V", "V", "V", "V", "V", "V", "V", "V", "B", "B", "B", "B", "B", "B", "B", "B"], "cartesian_positions_angstrom": [[7.337, 5.615, -14.906], [3.415, 10.023, -14.906], [7.342, 2.671, -14.899], [3.421, 1.205, -14.898], [3.427, 4.144, -14.882], [7.345, 11.495, -14.882], [3.427, 7.084, -14.877], [7.347, 8.554, -14.877], [1.184, 4.147, -14.602], [5.101, 11.49, -14.6], [1.176, 1.201, -14.596], [5.098, 2.679, -14.595], [5.102, 5.61, -14.584], [1.178, 10.027, -14.584], [5.099, 8.557, -14.586], [1.178, 7.082, -14.584], [6.766, 4.142, -14.245], [2.843, 11.497, -14.243], [2.858, 2.675, -14.222], [6.778, 1.202, -14.221], [6.785, 10.025, -14.213], [2.865, 5.613, -14.214], [2.85, 8.553, -14.22], [6.771, 7.085, -14.219], [1.806, 5.608, -12.802], [5.726, 10.03, -12.799], [1.803, 2.687, -12.786], [5.723, 1.19, -12.783], [1.826, 11.5, -12.762], [5.747, 4.139, -12.765], [1.811, 8.543, -12.754], [5.73, 7.095, -12.756], [3.495, 10.037, -12.717], [7.416, 5.601, -12.718], [7.411, 2.672, -12.718], [3.49, 1.206, -12.716], [3.485, 7.078, -12.671], [7.406, 8.56, -12.667], [7.406, 11.503, -12.648], [3.487, 4.136, -12.646], [1.186, 4.149, -12.277], [5.106, 11.489, -12.276], [1.231, 1.211, -12.281], [5.152, 2.667, -12.283], [5.151, 5.612, -12.281], [1.228, 10.026, -12.279], [5.134, 8.567, -12.252], [1.216, 7.072, -12.252], [-0.026, 5.989, -10.373], [3.896, 9.711, -10.367], [7.763, 1.631, -10.45], [3.839, 2.284, -10.452], [3.858, 5.712, -10.435], [7.782, 9.948, -10.434], [1.884, 1.972, -9.07], [5.805, 1.945, -9.072], [1.932, 5.867, -9.017], [5.856, 9.812, -9.015], [5.822, 5.91, -9.028], [1.903, 9.775, -9.02], [1.928, 7.827, -7.62], [5.843, 7.852, -7.619], [5.808, 0.017, -7.627], [1.885, 3.903, -7.627], [5.902, 3.912, -7.666], [1.979, 0.01, -7.661], [3.891, -0.004, -6.219], [3.905, 3.913, -6.28], [3.892, 7.852, -6.234], [-0.017, 0.008, -6.277], [-0.031, 3.923, -6.219], [-0.029, 7.83, -6.237], [3.921, 1.96, -4.852], [3.921, 5.881, -4.852], [3.921, 9.802, -4.852], [0.0, 1.96, -4.852], [0.0, 5.881, -4.852], [0.0, 9.802, -4.852], [5.881, 9.802, -3.465], [5.881, 1.96, -3.465], [5.881, 5.881, -3.465], [1.96, 9.802, -3.465], [1.96, 1.96, -3.465], [1.96, 5.881, -3.465], [5.881, 0.0, -2.079], [5.881, 3.921, -2.079], [5.881, 7.841, -2.079], [1.96, 0.0, -2.079], [1.96, 3.921, -2.079], [1.96, 7.841, -2.079], [0.0, 7.841, -0.693], [0.0, 0.0, -0.693], [0.0, 3.921, -0.693], [3.921, 7.841, -0.693], [3.921, 0.0, -0.693], [3.921, 3.921, -0.693], [0.0, 9.802, 0.693], [0.0, 1.96, 0.693], [0.0, 5.881, 0.693], [3.921, 9.802, 0.693], [3.921, 1.96, 0.693], [3.921, 5.881, 0.693], [1.96, 5.881, 2.079], [1.96, 9.802, 2.079], [1.96, 1.96, 2.079], [5.881, 5.881, 2.079], [5.881, 9.802, 2.079], [5.881, 1.96, 2.079], [1.96, 7.841, 3.465], [1.96, 0.0, 3.465], [1.96, 3.921, 3.465], [5.881, 7.841, 3.465], [5.881, 0.0, 3.465], [5.881, 3.921, 3.465], [3.921, 3.921, 4.852], [3.921, 7.841, 4.852], [3.921, 0.0, 4.852], [7.841, 3.921, 4.852], [7.841, 7.841, 4.852], [7.841, 0.0, 4.852], [3.894, 5.861, 6.251], [3.94, 9.813, 6.2], [3.985, 1.957, 6.275], [7.87, 5.868, 6.227], [7.895, 9.805, 6.21], [7.831, 1.954, 6.306], [5.917, 9.752, 7.536], [2.012, 9.835, 7.592], [5.903, 5.873, 7.572], [2.023, 1.929, 7.616], [1.939, 5.838, 7.677], [5.882, 1.93, 7.805], [2.0, 7.88, 8.94], [5.916, 7.833, 8.964], [2.005, 3.828, 9.092], [2.074, -0.01, 9.076], [5.759, 11.518, 9.106], [5.924, 4.09, 9.192], [7.898, 8.043, 10.3], [3.94, 7.727, 10.444], [3.916, 4.338, 10.569], [0.051, 11.667, 10.487], [3.891, 10.679, 10.602], [3.615, 1.622, 10.602], [0.133, 3.316, 10.619], [7.612, 5.762, 10.663], [5.984, 1.822, 10.599], [6.513, 0.21, 12.243], [2.53, 1.658, 12.262], [6.534, 8.989, 12.283], [2.555, 10.489, 12.273], [2.567, 7.541, 12.304], [6.514, 3.14, 12.272], [6.449, 6.041, 12.281], [2.589, 4.588, 12.313], [4.248, 0.208, 12.688], [0.306, 10.478, 12.709], [0.338, 1.664, 12.694], [4.211, 6.054, 12.645], [4.236, 9.021, 12.669], [0.304, 7.534, 12.711], [4.236, 3.11, 12.715], [0.324, 4.594, 12.755], [5.922, 10.473, 12.754], [1.978, 6.065, 12.778], [1.977, 9.011, 12.8], [5.904, 7.538, 12.817], [1.991, 3.133, 12.858], [1.993, 0.186, 12.863], [5.946, 1.663, 12.89], [5.907, 4.582, 12.892], [4.86, 10.479, 14.211], [0.935, 9.002, 14.241], [0.922, 0.18, 14.24], [4.842, 7.537, 14.22], [0.938, 6.065, 14.247], [0.936, 3.12, 14.257], [4.849, 1.653, 14.254], [4.836, 4.588, 14.253], [6.53, 0.19, 14.582], [2.615, 10.476, 14.58], [6.528, 6.058, 14.571], [6.532, 9.004, 14.596], [2.618, 1.65, 14.601], [2.611, 7.532, 14.591], [6.53, 3.115, 14.596], [2.613, 4.597, 14.602], [0.364, 10.472, 14.909], [4.28, 6.067, 14.9], [4.298, 0.176, 14.916], [4.292, 9.008, 14.902], [0.374, 1.651, 14.917], [0.371, 7.536, 14.921], [4.29, 3.121, 14.931], [0.376, 4.592, 14.941], [7.102, 10.472, 16.221], [3.181, 9.003, 16.216], [7.097, 1.648, 16.22], [3.179, 0.179, 16.219], [7.097, 4.593, 16.231], [3.178, 3.119, 16.231], [7.097, 7.53, 16.221], [3.182, 6.063, 16.223], [4.867, 1.647, 16.581], [0.945, 0.178, 16.57], [4.867, 4.594, 16.573], [0.947, 3.118, 16.578], [4.866, 7.531, 16.562], [0.946, 6.061, 16.577], [4.868, 10.471, 16.566], [0.949, 8.998, 16.58], [6.548, 0.179, 16.885], [2.627, 10.47, 16.887], [6.547, 3.118, 16.891], [2.628, 1.648, 16.89], [6.547, 6.062, 16.895], [2.626, 4.591, 16.891], [6.544, 9.002, 16.881], [2.627, 7.532, 16.883], [5.437, 0.177, 18.197], [1.517, 10.469, 18.198], [5.437, 3.12, 18.202], [1.517, 1.648, 18.201], [5.436, 6.06, 18.202], [1.517, 4.59, 18.203], [5.435, 8.999, 18.195], [1.516, 7.53, 18.196], [3.202, 3.12, 18.533], [7.123, 1.65, 18.531], [3.202, 6.057, 18.53], [7.119, 4.587, 18.532], [3.204, 9.001, 18.527], [7.119, 7.531, 18.533], [3.198, 0.178, 18.532], [7.123, 10.467, 18.528], [4.885, 1.648, 18.874], [0.965, 0.178, 18.872], [4.887, 4.59, 18.878], [0.966, 3.118, 18.876], [4.884, 7.529, 18.871], [0.965, 6.059, 18.876], [4.885, 10.469, 18.87], [0.964, 9.0, 18.871], [3.775, 1.648, 20.19], [7.698, 0.177, 20.187], [3.776, 4.586, 20.191], [7.697, 3.12, 20.192], [3.775, 7.529, 20.185], [7.693, 6.058, 20.19], [3.774, 10.47, 20.186], [7.695, 8.997, 20.185], [1.534, 4.586, 20.491], [5.456, 3.118, 20.488], [1.533, 7.529, 20.477], [5.454, 6.057, 20.501], [1.534, 10.469, 20.494], [5.454, 8.997, 20.493], [1.536, 1.648, 20.498], [5.454, 0.179, 20.477], [3.218, 3.117, 20.849], [7.137, 1.649, 20.837], [3.215, 6.057, 20.838], [7.139, 4.589, 20.85], [3.215, 9.0, 20.836], [7.137, 7.528, 20.846], [3.218, 0.178, 20.845], [7.136, 10.467, 20.836]]}}, {"contact_face": "(0001)", "contact_strains_percent": [3.2, -3.6], "area_angstrom2": 92.2, "formula": "B96Ge55Si54V60", "electron_barrier_eV": 0.69, "hole_barrier_eV": 0.35, "interface_energy_J_per_m2": 1.67, "rough_electron_barriers_at_the_semiconductors_upper_and_lower_faces_from_the_field_in_its_middle_eV": [0.74, 0.64], "k_mesh": [4, 4, 1], "largest_force_eV_per_angstrom": 0.114, "relaxation_settled": true, "thickest_mixed_layer_angstrom": 0.0, "contact_atoms": 156, "contact_atoms_over_3.6_angstrom_from_the_semiconductors": 104, "structure_from_the_learned_potential": {"lattice_angstrom": [[3.921, 7.841, 0.0], [-7.841, 7.841, 0.0], [2.733, -5.006, 38.31]], "species": ["V", "V", "V", "V", "V", "V", "V", "V", "V", "V", "V", "V", "B", "B", "B", "B", "B", "B", "B", "B", "B", "B", "B", "B", "B", "B", "B", "B", "B", "B", "B", "B", "B", "B", "B", "B", "V", "V", "V", "V", "V", "V", "V", "V", "V", "V", "V", "V", "Si", "Si", "Si", "Si", "Si", "Ge", "Ge", "Ge", "Ge", "Ge", "Ge", "Ge", "Si", "Ge", "Ge", "Ge", "Ge", "Ge", "Ge", "Si", "Si", "Si", "Si", "Si", "Si", "Ge", "Ge", "Ge", "Ge", "Ge", "Ge", "Si", "Si", "Si", "Si", "Si", "Si", "Ge", "Ge", "Ge", "Ge", "Ge", "Ge", "Si", "Si", "Si", "Si", "Si", "Si", "Ge", "Ge", "Ge", "Ge", "Ge", "Ge", "Si", "Si", "Si", "Si", "Si", "Si", "Ge", "Ge", "Ge", "Ge", "Ge", "Ge", "Si", "Si", "Si", "Si", "Si", "Si", "Ge", "Ge", "Ge", "Ge", "Ge", "Ge", "Si", "Si", "Si", "Si", "Si", "Si", "Ge", "Ge", "Ge", "Ge", "Ge", "Ge", "Si", "Si", "Si", "Si", "Si", "Si", "Ge", "Ge", "Si", "Si", "Ge", "Ge", "Ge", "Si", "Ge", "Si", "Si", "Si", "V", "V", "V", "V", "V", "V", "V", "V", "V", "V", "V", "V", "B", "B", "B", "B", "B", "B", "B", "B", "B", "B", "B", "B", "B", "B", "B", "B", "B", "B", "B", "B", "B", "B", "B", "B", "V", "V", "V", "V", "V", "V", "V", "V", "V", "V", "V", "V", "B", "B", "B", "B", "B", "B", "B", "B", "B", "B", "B", "B", "B", "B", "B", "B", "B", "B", "B", "B", "B", "B", "B", "B", "V", "V", "V", "V", "V", "V", "V", "V", "V", "V", "V", "V", "B", "B", "B", "B", "B", "B", "B", "B", "B", "B", "B", "B", "B", "B", "B", "B", "B", "B", "B", "B", "B", "B", "B", "B"], "cartesian_positions_angstrom": [[-2.565, 8.539, -14.827], [-4.202, 11.158, -14.815], [-1.257, 11.156, -14.836], [0.701, 3.312, -14.806], [-2.239, 3.308, -14.828], [-5.508, 8.543, -14.815], [0.375, 8.531, -14.823], [-0.606, 0.691, -14.815], [2.007, 5.918, -14.798], [-3.873, 5.932, -14.822], [-0.934, 5.921, -14.816], [-2.89, 13.767, -14.808], [-4.097, 9.422, -13.291], [-1.152, 9.405, -13.308], [2.103, 4.185, -13.223], [1.777, 9.392, -13.295], [-2.658, 10.297, -13.286], [-5.609, 10.301, -13.263], [0.799, 1.568, -13.277], [-3.772, 4.184, -13.305], [-2.782, 12.024, -13.289], [-0.842, 4.168, -13.272], [0.274, 10.282, -13.297], [-2.472, 6.802, -13.288], [-0.714, 2.438, -13.261], [0.466, 6.78, -13.259], [-3.971, 7.691, -13.252], [-1.03, 7.67, -13.26], [0.593, 5.051, -13.222], [-5.398, 6.81, -13.272], [3.42, 6.779, -13.26], [-2.348, 5.057, -13.278], [-4.296, 12.895, -13.224], [-5.264, 5.068, -13.273], [1.901, 7.654, -13.259], [-6.907, 7.67, -13.238], [-2.548, 8.587, -11.89], [-5.507, 8.619, -11.858], [-1.231, 11.154, -11.911], [-2.282, 3.288, -11.887], [0.683, 3.274, -11.835], [-4.167, 11.132, -11.84], [2.0, 5.95, -11.825], [-0.622, 0.683, -11.879], [0.388, 8.551, -11.854], [-3.861, 5.954, -11.839], [-0.989, 5.901, -11.869], [-2.824, 13.718, -11.854], [-5.662, 11.008, -9.838], [-2.465, 7.061, -9.989], [-2.54, 11.834, -9.956], [-3.814, 9.459, -9.902], [1.817, 9.344, -9.944], [-5.229, 7.132, -9.891], [0.2, 6.803, -9.997], [-0.974, 3.974, -9.858], [3.752, 6.705, -10.0], [-3.733, 4.221, -9.893], [-1.067, 9.552, -9.751], [0.523, 1.431, -9.753], [1.962, 6.168, -8.633], [-2.005, 7.065, -7.6], [-2.023, 12.346, -7.582], [1.997, 4.049, -7.585], [-1.918, 4.522, -7.548], [-5.865, 7.04, -7.505], [1.917, 8.287, -7.582], [-0.001, 0.022, -6.286], [0.013, 3.933, -6.232], [-0.06, 7.85, -6.286], [-3.941, 3.938, -6.3], [-3.92, 7.762, -6.284], [-3.905, 11.781, -6.226], [0.0, 1.96, -4.852], [0.0, 5.881, -4.852], [0.0, 9.802, -4.852], [-3.921, 5.881, -4.852], [-3.921, 9.802, -4.852], [-3.921, 13.722, -4.852], [-1.96, 13.722, -3.465], [-5.881, 9.802, -3.465], [1.96, 5.881, -3.465], [1.96, 9.802, -3.465], [-1.96, 5.881, -3.465], [-1.96, 9.802, -3.465], [-5.881, 7.841, -2.079], [1.96, 3.921, -2.079], [1.96, 7.841, -2.079], [-1.96, 3.921, -2.079], [-1.96, 7.841, -2.079], [-1.96, 11.762, -2.079], [-3.921, 3.921, -0.693], [-3.921, 7.841, -0.693], [-3.921, 11.762, -0.693], [0.0, 0.0, -0.693], [0.0, 3.921, -0.693], [0.0, 7.841, -0.693], [-3.921, 5.881, 0.693], [-3.921, 9.802, 0.693], [-3.921, 13.722, 0.693], [0.0, 1.96, 0.693], [0.0, 5.881, 0.693], [0.0, 9.802, 0.693], [1.96, 9.802, 2.079], [-1.96, 5.881, 2.079], [-1.96, 9.802, 2.079], [-5.881, 5.881, 2.079], [-5.881, 9.802, 2.079], [1.96, 5.881, 2.079], [-1.96, 3.921, 3.465], [-1.96, 7.841, 3.465], [-1.96, 11.762, 3.465], [-5.881, 7.841, 3.465], [1.96, 3.921, 3.465], [1.96, 7.841, 3.465], [0.0, 0.0, 4.852], [0.0, 3.921, 4.852], [0.0, 7.841, 4.852], [-3.921, 3.921, 4.852], [-3.921, 7.841, 4.852], [-3.921, 11.762, 4.852], [0.004, 1.964, 6.311], [0.01, 5.866, 6.18], [-0.003, 9.805, 6.308], [-3.927, 5.885, 6.177], [-3.922, 9.805, 6.309], [-3.917, 13.721, 6.188], [-1.963, 5.856, 7.512], [-5.88, 5.914, 7.542], [1.967, 5.826, 7.547], [-1.966, 9.811, 7.754], [1.961, 9.8, 7.749], [-5.879, 9.817, 7.768], [1.939, 7.728, 8.978], [-1.961, 7.733, 8.988], [-1.959, 11.882, 9.012], [-1.992, 4.002, 9.051], [-5.879, 7.805, 9.122], [-5.864, 11.835, 9.141], [-0.005, 7.112, 10.236], [-0.046, 4.75, 10.256], [-3.843, 7.003, 10.3], [-4.028, 14.875, 10.318], [-3.952, 4.632, 10.318], [-3.858, 12.512, 10.353], [-6.167, 9.112, 11.49], [-1.77, 9.707, 12.36], [0.247, 7.444, 12.554], [1.259, 9.737, 12.568], [-3.075, 7.105, 12.582], [-5.896, 6.88, 12.59], [-0.333, 4.685, 12.609], [-0.229, 11.842, 12.595], [2.936, 7.139, 12.606], [-0.264, 2.076, 12.674], [-3.446, 12.149, 12.65], [-4.317, 9.884, 12.753], [-1.444, 6.174, 14.454], [1.439, 6.158, 14.492], [-6.043, 8.801, 14.505], [-1.798, 11.357, 14.511], [-4.398, 6.105, 14.512], [-3.455, 13.949, 14.515], [-0.159, 8.795, 14.542], [-3.088, 8.778, 14.559], [-2.753, 3.495, 14.547], [2.756, 8.79, 14.603], [-4.735, 11.364, 14.611], [0.177, 3.5, 14.637], [-2.864, 5.278, 15.903], [-4.513, 7.883, 15.911], [-7.447, 7.884, 15.92], [-3.0, 7.008, 15.921], [-1.568, 7.893, 15.923], [-1.893, 13.114, 15.92], [-5.944, 7.007, 15.922], [-0.068, 7.017, 15.927], [-1.364, 4.408, 15.939], [-4.844, 13.124, 15.94], [0.063, 5.289, 15.941], [2.871, 7.009, 15.945], [1.364, 7.887, 15.944], [-4.302, 4.393, 15.939], [1.57, 4.409, 15.952], [-0.262, 10.512, 15.945], [-3.201, 10.508, 15.955], [-1.693, 9.631, 15.96], [-3.326, 12.238, 15.967], [-4.635, 9.617, 15.97], [-6.14, 10.501, 15.975], [0.268, 1.775, 15.985], [1.239, 9.628, 15.985], [-1.247, 2.667, 15.986], [-1.468, 6.148, 17.476], [-4.407, 6.142, 17.481], [1.468, 6.148, 17.487], [-3.428, 13.986, 17.487], [-3.102, 8.753, 17.494], [-6.042, 8.75, 17.497], [-1.792, 11.374, 17.496], [-2.777, 3.537, 17.498], [-0.166, 8.756, 17.499], [-4.733, 11.372, 17.509], [2.778, 8.752, 17.51], [0.165, 3.535, 17.514], [-4.308, 4.4, 18.981], [1.244, 9.626, 18.985], [2.879, 7.011, 18.981], [-3.326, 12.24, 18.984], [-1.696, 9.625, 18.983], [-0.064, 7.013, 18.978], [1.574, 4.4, 18.987], [-4.634, 9.623, 18.984], [-3.002, 7.011, 18.976], [-1.368, 4.401, 18.983], [0.266, 1.784, 18.988], [-5.94, 7.009, 18.976], [-0.263, 10.506, 18.984], [1.368, 7.891, 18.985], [-4.835, 13.12, 18.981], [-3.202, 10.504, 18.984], [-1.572, 7.891, 18.981], [0.063, 5.28, 18.981], [-6.143, 10.504, 18.989], [-4.509, 7.889, 18.98], [-2.876, 5.28, 18.976], [-1.244, 2.665, 18.989], [-7.45, 7.889, 18.983], [-1.894, 13.119, 18.978], [-1.793, 11.372, 20.494], [-0.163, 8.759, 20.496], [1.472, 6.146, 20.489], [-4.733, 11.37, 20.498], [-3.101, 8.756, 20.497], [-1.47, 6.147, 20.492], [0.166, 3.532, 20.498], [-6.04, 8.756, 20.495], [-4.407, 6.145, 20.494], [-2.776, 3.533, 20.495], [2.779, 8.759, 20.497], [-3.426, 13.986, 20.49], [-4.308, 4.399, 22.008], [1.245, 9.629, 22.006], [2.882, 7.014, 21.996], [-3.325, 12.237, 22.002], [-1.694, 9.624, 22.012], [-0.061, 7.016, 22.002], [1.574, 4.398, 21.998], [-4.633, 9.622, 22.008], [-3.001, 7.013, 22.012], [-1.368, 4.402, 22.004], [0.267, 1.786, 22.002], [-5.939, 7.011, 22.004], [-0.263, 10.506, 22.009], [1.371, 7.895, 22.002], [-4.834, 13.118, 21.997], [-3.201, 10.502, 22.008], [-1.569, 7.893, 22.012], [0.064, 5.281, 22.0], [-6.142, 10.504, 22.003], [-4.508, 7.89, 22.012], [-2.877, 5.28, 22.007], [-1.243, 2.667, 22.004], [-7.448, 7.892, 22.002], [-1.894, 13.118, 22.007]]}, "structure_relaxed_in_r2scan": {"lattice_angstrom": [[3.921, 7.841, 0.0], [-7.841, 7.841, 0.0], [2.743, -4.986, 38.324]], "species": ["V", "V", "V", "V", "V", "V", "V", "V", "V", "V", "V", "V", "B", "B", "B", "B", "B", "B", "B", "B", "B", "B", "B", "B", "B", "B", "B", "B", "B", "B", "B", "B", "B", "B", "B", "B", "V", "V", "V", "V", "V", "V", "V", "V", "V", "V", "V", "V", "Si", "Si", "Si", "Si", "Si", "Ge", "Ge", "Ge", "Ge", "Ge", "Ge", "Ge", "Si", "Ge", "Ge", "Ge", "Ge", "Ge", "Ge", "Si", "Si", "Si", "Si", "Si", "Si", "Ge", "Ge", "Ge", "Ge", "Ge", "Ge", "Si", "Si", "Si", "Si", "Si", "Si", "Ge", "Ge", "Ge", "Ge", "Ge", "Ge", "Si", "Si", "Si", "Si", "Si", "Si", "Ge", "Ge", "Ge", "Ge", "Ge", "Ge", "Si", "Si", "Si", "Si", "Si", "Si", "Ge", "Ge", "Ge", "Ge", "Ge", "Ge", "Si", "Si", "Si", "Si", "Si", "Si", "Ge", "Ge", "Ge", "Ge", "Ge", "Ge", "Si", "Si", "Si", "Si", "Si", "Si", "Ge", "Ge", "Ge", "Ge", "Ge", "Ge", "Si", "Si", "Si", "Si", "Si", "Si", "Ge", "Ge", "Si", "Si", "Ge", "Ge", "Ge", "Si", "Ge", "Si", "Si", "Si", "V", "V", "V", "V", "V", "V", "V", "V", "V", "V", "V", "V", "B", "B", "B", "B", "B", "B", "B", "B", "B", "B", "B", "B", "B", "B", "B", "B", "B", "B", "B", "B", "B", "B", "B", "B", "V", "V", "V", "V", "V", "V", "V", "V", "V", "V", "V", "V", "B", "B", "B", "B", "B", "B", "B", "B", "B", "B", "B", "B", "B", "B", "B", "B", "B", "B", "B", "B", "B", "B", "B", "B", "V", "V", "V", "V", "V", "V", "V", "V", "V", "V", "V", "V", "B", "B", "B", "B", "B", "B", "B", "B", "B", "B", "B", "B", "B", "B", "B", "B", "B", "B", "B", "B", "B", "B", "B", "B"], "cartesian_positions_angstrom": [[-2.587, 8.519, -14.818], [-4.222, 11.141, -14.818], [-1.278, 11.132, -14.83], [0.668, 3.293, -14.81], [-2.265, 3.284, -14.817], [-5.529, 8.526, -14.819], [0.352, 8.509, -14.815], [-0.63, 0.668, -14.807], [1.985, 5.896, -14.81], [-3.892, 5.911, -14.814], [-0.96, 5.9, -14.813], [-2.909, 13.753, -14.823], [-4.119, 9.404, -13.293], [-1.176, 9.387, -13.292], [2.085, 4.155, -13.254], [1.755, 9.365, -13.283], [-2.687, 10.279, -13.283], [-5.631, 10.279, -13.272], [0.777, 1.55, -13.278], [-3.79, 4.157, -13.28], [-2.807, 12.007, -13.296], [-0.864, 4.141, -13.274], [0.249, 10.255, -13.268], [-2.492, 6.781, -13.289], [-0.737, 2.41, -13.257], [0.445, 6.76, -13.28], [-3.991, 7.668, -13.266], [-1.054, 7.647, -13.265], [0.562, 5.024, -13.262], [-5.414, 6.786, -13.29], [3.403, 6.762, -13.298], [-2.369, 5.031, -13.259], [-4.318, 12.873, -13.27], [-5.284, 5.044, -13.272], [1.876, 7.639, -13.27], [-6.928, 7.65, -13.266], [-2.579, 8.566, -11.875], [-5.532, 8.578, -11.876], [-1.281, 11.153, -11.886], [-2.281, 3.242, -11.848], [0.67, 3.277, -11.825], [-4.21, 11.127, -11.805], [1.987, 5.905, -11.911], [-0.621, 0.633, -11.863], [0.348, 8.513, -11.816], [-3.881, 5.946, -11.806], [-0.992, 5.878, -11.852], [-2.871, 13.714, -11.88], [-5.725, 11.06, -9.792], [-2.344, 7.026, -9.993], [-2.589, 11.996, -9.977], [-3.839, 9.476, -9.869], [1.831, 9.289, -9.966], [-5.104, 7.219, -9.866], [0.356, 6.639, -10.011], [-0.946, 4.009, -9.864], [3.635, 6.453, -9.994], [-3.756, 4.206, -9.871], [-1.145, 9.542, -9.736], [0.62, 1.287, -9.773], [1.966, 6.272, -8.36], [-1.974, 7.095, -7.585], [-2.003, 12.371, -7.595], [1.987, 4.057, -7.541], [-1.905, 4.54, -7.545], [-5.87, 7.086, -7.512], [1.942, 8.48, -7.551], [0.015, 0.033, -6.28], [-0.003, 3.927, -6.215], [-0.04, 7.856, -6.287], [-3.923, 3.946, -6.306], [-3.909, 7.775, -6.279], [-3.883, 11.776, -6.222], [0.0, 1.96, -4.852], [0.0, 5.881, -4.852], [0.0, 9.802, -4.852], [-3.921, 5.881, -4.852], [-3.921, 9.802, -4.852], [-3.921, 13.722, -4.852], [-1.96, 13.722, -3.465], [-5.881, 9.802, -3.465], [1.96, 5.881, -3.465], [1.96, 9.802, -3.465], [-1.96, 5.881, -3.465], [-1.96, 9.802, -3.465], [-5.881, 7.841, -2.079], [1.96, 3.921, -2.079], [1.96, 7.841, -2.079], [-1.96, 3.921, -2.079], [-1.96, 7.841, -2.079], [-1.96, 11.762, -2.079], [-3.921, 3.921, -0.693], [-3.921, 7.841, -0.693], [-3.921, 11.762, -0.693], [0.0, 0.0, -0.693], [0.0, 3.921, -0.693], [0.0, 7.841, -0.693], [-3.921, 5.881, 0.693], [-3.921, 9.802, 0.693], [-3.921, 13.722, 0.693], [0.0, 1.96, 0.693], [0.0, 5.881, 0.693], [0.0, 9.802, 0.693], [1.96, 9.802, 2.079], [-1.96, 5.881, 2.079], [-1.96, 9.802, 2.079], [-5.881, 5.881, 2.079], [-5.881, 9.802, 2.079], [1.96, 5.881, 2.079], [-1.96, 3.921, 3.465], [-1.96, 7.841, 3.465], [-1.96, 11.762, 3.465], [-5.881, 7.841, 3.465], [1.96, 3.921, 3.465], [1.96, 7.841, 3.465], [0.0, 0.0, 4.852], [0.0, 3.921, 4.852], [0.0, 7.841, 4.852], [-3.921, 3.921, 4.852], [-3.921, 7.841, 4.852], [-3.921, 11.762, 4.852], [0.008, 1.97, 6.296], [0.016, 5.866, 6.189], [0.008, 9.809, 6.299], [-3.898, 5.878, 6.175], [-3.918, 9.808, 6.292], [-3.913, 13.718, 6.181], [-1.948, 5.863, 7.529], [-5.86, 5.861, 7.504], [1.982, 5.858, 7.538], [-1.961, 9.805, 7.719], [1.977, 9.824, 7.731], [-5.871, 9.809, 7.737], [1.97, 7.769, 8.974], [-1.974, 7.759, 8.988], [-1.944, 11.845, 9.021], [-1.963, 4.009, 9.079], [-5.873, 7.743, 9.024], [-5.836, 11.844, 9.105], [0.01, 7.163, 10.197], [0.011, 4.782, 10.228], [-3.862, 7.019, 10.293], [-3.99, 14.904, 10.297], [-3.942, 4.629, 10.319], [-3.842, 12.516, 10.328], [-6.165, 9.074, 11.472], [-1.813, 9.766, 12.351], [0.204, 7.445, 12.535], [1.299, 9.833, 12.563], [-3.023, 7.073, 12.582], [-5.871, 6.819, 12.576], [-0.033, 4.744, 12.605], [-0.188, 12.068, 12.656], [3.007, 7.117, 12.628], [-0.192, 2.061, 12.7], [-3.474, 12.204, 12.648], [-4.352, 9.909, 12.74], [-1.445, 6.156, 14.415], [1.427, 6.165, 14.45], [-6.069, 8.805, 14.449], [-1.82, 11.378, 14.501], [-4.396, 6.095, 14.515], [-3.452, 13.951, 14.515], [-0.154, 8.8, 14.499], [-3.119, 8.778, 14.546], [-2.781, 3.491, 14.566], [2.739, 8.785, 14.592], [-4.727, 11.368, 14.612], [0.148, 3.513, 14.626], [-2.876, 5.284, 15.914], [-4.53, 7.886, 15.908], [-7.462, 7.886, 15.922], [-3.01, 7.012, 15.927], [-1.581, 7.893, 15.909], [-1.906, 13.118, 15.925], [-5.955, 7.01, 15.936], [-0.078, 7.019, 15.922], [-1.374, 4.409, 15.939], [-4.856, 13.126, 15.937], [0.05, 5.293, 15.941], [2.86, 7.007, 15.952], [1.349, 7.888, 15.952], [-4.31, 4.393, 15.951], [1.559, 4.41, 15.943], [-0.282, 10.513, 15.949], [-3.216, 10.508, 15.959], [-1.706, 9.633, 15.942], [-3.337, 12.24, 15.979], [-4.652, 9.622, 15.967], [-6.156, 10.5, 15.963], [0.252, 1.78, 15.979], [1.225, 9.628, 15.986], [-1.262, 2.661, 15.993], [-1.483, 6.161, 17.471], [-4.418, 6.145, 17.476], [1.454, 6.15, 17.484], [-3.44, 13.989, 17.482], [-3.117, 8.753, 17.478], [-6.058, 8.756, 17.485], [-1.807, 11.374, 17.494], [-2.792, 3.541, 17.502], [-0.182, 8.758, 17.477], [-4.753, 11.38, 17.516], [2.767, 8.75, 17.503], [0.154, 3.532, 17.515], [-4.321, 4.401, 18.985], [1.23, 9.628, 18.984], [2.864, 7.012, 18.984], [-3.341, 12.241, 18.989], [-1.711, 9.627, 18.979], [-0.077, 7.014, 18.976], [1.56, 4.4, 18.987], [-4.65, 9.625, 18.984], [-3.016, 7.012, 18.979], [-1.381, 4.401, 18.983], [0.251, 1.785, 18.988], [-5.955, 7.01, 18.98], [-0.276, 10.506, 18.986], [1.358, 7.893, 18.988], [-4.847, 13.12, 18.986], [-3.216, 10.505, 18.985], [-1.583, 7.892, 18.982], [0.052, 5.281, 18.984], [-6.155, 10.505, 18.996], [-4.521, 7.889, 18.981], [-2.887, 5.281, 18.98], [-1.257, 2.664, 18.993], [-7.462, 7.891, 18.988], [-1.906, 13.121, 18.979], [-1.811, 11.375, 20.502], [-0.173, 8.759, 20.49], [1.458, 6.147, 20.498], [-4.747, 11.37, 20.503], [-3.115, 8.757, 20.495], [-1.482, 6.149, 20.496], [0.151, 3.532, 20.505], [-6.053, 8.755, 20.496], [-4.424, 6.146, 20.498], [-2.786, 3.533, 20.503], [2.764, 8.758, 20.5], [-3.44, 13.982, 20.502], [-4.321, 4.398, 22.014], [1.233, 9.63, 22.012], [2.868, 7.011, 22.013], [-3.341, 12.237, 22.018], [-1.708, 9.625, 22.008], [-0.073, 7.015, 22.007], [1.559, 4.398, 22.014], [-4.648, 9.622, 22.016], [-3.016, 7.012, 22.018], [-1.381, 4.4, 22.012], [0.253, 1.785, 22.013], [-5.956, 7.009, 22.016], [-0.273, 10.507, 22.011], [1.362, 7.895, 22.008], [-4.847, 13.117, 22.01], [-3.214, 10.501, 22.012], [-1.582, 7.894, 22.009], [0.054, 5.28, 22.01], [-6.154, 10.504, 22.012], [-4.521, 7.889, 22.011], [-2.888, 5.278, 22.013], [-1.253, 2.666, 22.012], [-7.46, 7.89, 22.009], [-1.908, 13.116, 22.013]]}}, {"contact_face": "(10-10)", "contact_strains_percent": [-2.1, -3.0], "area_angstrom2": 76.9, "formula": "B90Ge42Si44V54", "electron_barrier_eV": 0.64, "hole_barrier_eV": 0.4, "interface_energy_J_per_m2": 1.94, "rough_electron_barriers_at_the_semiconductors_upper_and_lower_faces_from_the_field_in_its_middle_eV": [0.56, 0.71], "depth_of_the_deepest_atom_whose_bonding_differs_from_the_bulks_angstrom": 4.1, "k_mesh": [4, 4, 1], "largest_force_eV_per_angstrom": 0.313, "relaxation_settled": true, "thickest_mixed_layer_angstrom": 0.0, "contact_atoms": 144, "contact_atoms_over_3.6_angstrom_from_the_semiconductors": 93, "structure_from_the_learned_potential": {"lattice_angstrom": [[3.921, 7.841, 0.0], [-7.841, 3.921, 0.0], [-2.774, 3.607, 37.693]], "species": ["V", "V", "V", "V", "V", "V", "V", "V", "V", "B", "B", "B", "B", "B", "B", "B", "B", "B", "B", "B", "B", "B", "B", "B", "B", "B", "B", "V", "V", "V", "V", "V", "V", "V", "V", "V", "Si", "Si", "Si", "Si", "Si", "Ge", "Ge", "Ge", "Ge", "Ge", "Si", "Si", "Si", "Si", "Si", "Ge", "Ge", "Ge", "Ge", "Ge", "Si", "Si", "Si", "Si", "Si", "Ge", "Ge", "Ge", "Ge", "Ge", "Si", "Si", "Si", "Si", "Si", "Ge", "Ge", "Ge", "Ge", "Ge", "Si", "Si", "Si", "Si", "Si", "Ge", "Ge", "Ge", "Ge", "Ge", "Si", "Si", "Si", "Si", "Si", "Ge", "Ge", "Ge", "Ge", "Ge", "Si", "Si", "Si", "Si", "Si", "Si", "Ge", "Ge", "Ge", "Ge", "Ge", "Si", "Si", "Si", "Si", "Ge", "Ge", "Ge", "Ge", "Ge", "Ge", "Ge", "Si", "Si", "Si", "Si", "V", "V", "V", "V", "V", "V", "V", "V", "V", "B", "B", "B", "B", "B", "B", "B", "B", "B", "B", "B", "B", "B", "B", "B", "B", "B", "B", "V", "V", "V", "V", "V", "V", "V", "V", "V", "B", "B", "B", "B", "B", "B", "B", "B", "B", "B", "B", "B", "B", "B", "B", "B", "B", "B", "V", "V", "V", "V", "V", "V", "V", "V", "V", "B", "B", "B", "B", "B", "B", "B", "B", "B", "B", "B", "B", "B", "B", "B", "B", "B", "B", "V", "V", "V", "V", "V", "V", "V", "V", "V", "B", "B", "B", "B", "B", "B", "B", "B", "B", "B", "B", "B", "B", "B", "B", "B", "B", "B"], "cartesian_positions_angstrom": [[-0.106, 2.582, -15.49], [-2.719, 3.88, -15.487], [-5.33, 5.194, -15.485], [2.503, 7.801, -15.489], [-1.416, 6.494, -15.484], [1.197, 5.19, -15.487], [-2.721, 10.416, -15.483], [-0.107, 9.104, -15.477], [-4.024, 7.804, -15.468], [-7.29, 4.545, -14.617], [-2.072, 1.917, -14.604], [-4.671, 3.216, -14.592], [-4.688, 9.758, -14.597], [-0.764, 4.536, -14.596], [0.538, 7.146, -14.593], [-5.982, 7.162, -14.583], [-3.368, 5.837, -14.581], [-2.061, 8.457, -14.575], [-1.412, 3.226, -13.722], [-6.642, 5.856, -13.722], [-4.04, 11.083, -13.714], [-0.12, 5.844, -13.712], [-4.014, 4.53, -13.69], [-2.724, 7.147, -13.691], [1.197, 8.444, -13.69], [-1.419, 9.76, -13.666], [-5.337, 8.455, -13.652], [-5.984, 3.919, -13.038], [-0.762, 1.291, -13.007], [1.826, 6.473, -13.011], [-3.394, 9.15, -12.965], [-2.052, 5.162, -12.976], [-3.356, 2.541, -12.956], [0.54, 3.908, -12.939], [-4.684, 6.477, -12.938], [-0.76, 7.772, -12.909], [-3.905, 11.251, -11.602], [-2.734, 7.32, -11.6], [-4.103, 4.287, -11.546], [1.313, 8.356, -11.551], [-6.641, 5.858, -11.464], [-1.24, 3.136, -11.229], [0.09, 5.766, -10.886], [-0.118, 9.874, -10.338], [-3.941, 9.37, -10.26], [-3.912, 5.967, -9.969], [1.848, 5.812, -9.097], [-1.97, 2.106, -9.088], [-6.128, 5.904, -9.073], [-1.705, 5.884, -9.049], [-2.016, 9.739, -8.928], [2.004, 7.856, -7.757], [1.864, 3.922, -7.624], [-5.914, 3.94, -7.657], [-1.935, 3.963, -7.592], [-1.88, 7.792, -7.575], [0.083, 7.846, -6.246], [-3.934, 3.944, -6.259], [-3.932, 7.821, -6.274], [-0.019, -0.001, -6.262], [-0.021, 3.92, -6.191], [-3.921, 1.96, -4.852], [-3.921, 5.881, -4.852], [-3.921, 9.802, -4.852], [0.0, 1.96, -4.852], [0.0, 5.881, -4.852], [1.96, 5.881, -3.465], [-1.96, 1.96, -3.465], [-1.96, 5.881, -3.465], [-1.96, 9.802, -3.465], [-5.881, 5.881, -3.465], [1.96, 7.841, -2.079], [-1.96, 3.921, -2.079], [-1.96, 7.841, -2.079], [-5.881, 3.921, -2.079], [1.96, 3.921, -2.079], [-3.921, 7.841, -0.693], [0.0, 0.0, -0.693], [0.0, 3.921, -0.693], [0.0, 7.841, -0.693], [-3.921, 3.921, -0.693], [-3.921, 9.802, 0.693], [0.0, 1.96, 0.693], [0.0, 5.881, 0.693], [-3.921, 1.96, 0.693], [-3.921, 5.881, 0.693], [-1.96, 5.881, 2.079], [-1.96, 9.802, 2.079], [-5.881, 5.881, 2.079], [1.96, 5.881, 2.079], [-1.96, 1.96, 2.079], [-1.96, 7.841, 3.465], [-5.881, 3.921, 3.465], [1.96, 3.921, 3.465], [1.96, 7.841, 3.465], [-1.96, 3.921, 3.465], [0.0, 3.921, 4.852], [0.0, 7.841, 4.852], [-3.921, 3.921, 4.852], [-3.921, 7.841, 4.852], [0.0, 0.0, 4.852], [-1.894, 2.55, 7.317], [-0.09, 5.831, 6.268], [-3.952, 2.006, 6.206], [-3.898, 5.825, 6.288], [-3.942, 9.824, 6.294], [0.15, 1.977, 6.24], [1.851, 6.081, 7.618], [-1.96, 9.761, 7.707], [-2.004, 5.095, 7.669], [-5.74, 6.028, 7.806], [-2.03, 0.501, 8.516], [-2.124, 7.496, 8.549], [1.957, 4.171, 9.098], [-6.206, 2.828, 10.063], [-4.937, 5.368, 10.116], [-3.547, 1.484, 10.27], [-2.145, 4.338, 10.156], [-0.887, 0.24, 10.532], [-3.608, 8.1, 10.402], [0.325, 2.904, 10.442], [-0.819, 6.856, 10.499], [-4.19, 3.552, 11.859], [-2.901, 6.172, 11.919], [-5.5, 7.473, 11.847], [-1.575, 8.816, 11.935], [-4.16, 10.1, 11.918], [-6.795, 4.87, 11.898], [-0.275, 4.905, 11.938], [-1.592, 2.277, 11.91], [1.048, 7.467, 11.986], [-3.536, 8.137, 12.63], [1.708, 5.519, 12.615], [-0.939, 6.847, 12.657], [0.383, 2.922, 12.606], [-4.843, 5.522, 12.64], [-0.915, 0.302, 12.665], [-3.533, 1.603, 12.652], [-2.234, 4.227, 12.648], [-6.148, 2.915, 12.664], [-4.196, 6.833, 13.523], [-2.887, 9.446, 13.542], [-1.578, 5.528, 13.54], [-5.487, 4.219, 13.527], [-0.268, 8.145, 13.552], [-2.89, 2.919, 13.53], [1.044, 4.219, 13.523], [-0.261, 1.617, 13.527], [2.36, 6.819, 13.551], [-4.841, 8.787, 14.424], [-2.233, 7.487, 14.432], [-6.148, 6.18, 14.416], [-0.922, 3.569, 14.422], [0.387, 6.179, 14.439], [-3.538, 4.875, 14.426], [-4.843, 2.261, 14.433], [-2.227, 0.954, 14.433], [-7.451, 3.567, 14.432], [-4.19, 6.834, 15.275], [-1.574, 5.528, 15.283], [1.04, 4.219, 15.27], [-5.494, 4.222, 15.277], [-2.882, 2.915, 15.278], [-0.266, 1.609, 15.275], [-2.883, 9.447, 15.284], [-0.268, 8.141, 15.288], [2.348, 6.832, 15.285], [-4.844, 5.529, 16.15], [-2.228, 4.22, 16.152], [0.386, 2.915, 16.149], [-6.148, 2.915, 16.154], [-3.534, 1.609, 16.156], [-0.92, 0.302, 16.154], [-3.537, 8.14, 16.154], [-0.922, 6.834, 16.156], [1.692, 5.524, 16.153], [-4.188, 3.568, 17.02], [-1.573, 2.262, 17.022], [-6.802, 4.875, 17.018], [-1.575, 8.796, 17.021], [1.04, 7.488, 17.024], [-4.188, 10.102, 17.02], [-2.882, 6.181, 17.02], [-0.267, 4.873, 17.022], [-5.496, 7.488, 17.017], [-4.842, 5.528, 17.881], [-2.227, 4.221, 17.883], [0.386, 2.914, 17.882], [-6.148, 2.915, 17.883], [-3.534, 1.608, 17.884], [-0.92, 0.301, 17.884], [-3.535, 8.142, 17.883], [-0.921, 6.835, 17.884], [1.693, 5.528, 17.883], [-5.495, 4.222, 18.752], [-2.881, 2.915, 18.754], [-0.267, 1.608, 18.756], [-2.882, 9.449, 18.754], [-0.267, 8.142, 18.755], [2.346, 6.835, 18.756], [-4.189, 6.835, 18.752], [-1.574, 5.529, 18.754], [1.04, 4.221, 18.755], [-4.842, 2.261, 19.615], [-2.227, 0.954, 19.617], [-7.456, 3.568, 19.616], [-2.228, 7.489, 19.615], [0.387, 6.183, 19.616], [-4.842, 8.796, 19.616], [-3.534, 4.876, 19.613], [-0.92, 3.568, 19.614], [-6.15, 6.181, 19.616], [-5.497, 4.22, 20.481], [-2.882, 2.913, 20.483], [-0.268, 1.606, 20.487], [-2.882, 9.45, 20.483], [-0.266, 8.142, 20.485], [2.345, 6.838, 20.489], [-4.189, 6.836, 20.481], [-1.571, 5.532, 20.483], [1.04, 4.221, 20.486], [-6.151, 2.916, 21.356], [-3.534, 1.606, 21.358], [-0.92, 0.301, 21.367], [-3.535, 8.144, 21.352], [-0.917, 6.839, 21.362], [1.692, 5.53, 21.362], [-4.843, 5.527, 21.351], [-2.227, 4.223, 21.346], [0.388, 2.913, 21.36]]}, "structure_relaxed_in_r2scan": {"lattice_angstrom": [[3.921, 7.841, 0.0], [-7.841, 3.921, 0.0], [-2.559, 3.619, 37.772]], "species": ["V", "V", "V", "V", "V", "V", "V", "V", "V", "B", "B", "B", "B", "B", "B", "B", "B", "B", "B", "B", "B", "B", "B", "B", "B", "B", "B", "V", "V", "V", "V", "V", "V", "V", "V", "V", "Si", "Si", "Si", "Si", "Si", "Ge", "Ge", "Ge", "Ge", "Ge", "Si", "Si", "Si", "Si", "Si", "Ge", "Ge", "Ge", "Ge", "Ge", "Si", "Si", "Si", "Si", "Si", "Ge", "Ge", "Ge", "Ge", "Ge", "Si", "Si", "Si", "Si", "Si", "Ge", "Ge", "Ge", "Ge", "Ge", "Si", "Si", "Si", "Si", "Si", "Ge", "Ge", "Ge", "Ge", "Ge", "Si", "Si", "Si", "Si", "Si", "Ge", "Ge", "Ge", "Ge", "Ge", "Si", "Si", "Si", "Si", "Si", "Si", "Ge", "Ge", "Ge", "Ge", "Ge", "Si", "Si", "Si", "Si", "Ge", "Ge", "Ge", "Ge", "Ge", "Ge", "Ge", "Si", "Si", "Si", "Si", "V", "V", "V", "V", "V", "V", "V", "V", "V", "B", "B", "B", "B", "B", "B", "B", "B", "B", "B", "B", "B", "B", "B", "B", "B", "B", "B", "V", "V", "V", "V", "V", "V", "V", "V", "V", "B", "B", "B", "B", "B", "B", "B", "B", "B", "B", "B", "B", "B", "B", "B", "B", "B", "B", "V", "V", "V", "V", "V", "V", "V", "V", "V", "B", "B", "B", "B", "B", "B", "B", "B", "B", "B", "B", "B", "B", "B", "B", "B", "B", "B", "V", "V", "V", "V", "V", "V", "V", "V", "V", "B", "B", "B", "B", "B", "B", "B", "B", "B", "B", "B", "B", "B", "B", "B", "B", "B", "B"], "cartesian_positions_angstrom": [[-0.324, 2.595, -15.542], [-2.932, 3.9, -15.545], [-5.549, 5.206, -15.534], [2.287, 7.823, -15.535], [-1.632, 6.521, -15.551], [0.982, 5.213, -15.539], [-2.939, 10.432, -15.536], [-0.325, 9.128, -15.53], [-4.242, 7.828, -15.539], [-7.509, 4.557, -14.67], [-2.29, 1.935, -14.654], [-4.893, 3.233, -14.652], [-4.899, 9.779, -14.658], [-0.975, 4.552, -14.649], [0.32, 7.164, -14.646], [-6.206, 7.182, -14.662], [-3.584, 5.855, -14.676], [-2.281, 8.478, -14.639], [-1.631, 3.245, -13.768], [-6.866, 5.877, -13.766], [-4.263, 11.098, -13.746], [-0.362, 5.864, -13.736], [-4.234, 4.551, -13.763], [-2.946, 7.158, -13.75], [0.974, 8.466, -13.721], [-1.635, 9.778, -13.702], [-5.548, 8.476, -13.724], [-6.202, 3.941, -13.066], [-0.968, 1.316, -13.041], [1.602, 6.483, -13.058], [-3.611, 9.151, -13.005], [-2.296, 5.172, -13.06], [-3.578, 2.584, -12.982], [0.356, 3.922, -12.954], [-4.912, 6.501, -13.105], [-1.006, 7.794, -13.011], [-4.255, 11.215, -11.642], [-2.985, 7.275, -11.628], [-4.281, 4.444, -11.604], [1.104, 8.332, -11.571], [-6.722, 5.889, -11.477], [-1.438, 3.207, -11.32], [0.334, 5.672, -10.754], [-0.08, 9.952, -10.332], [-3.85, 9.409, -10.273], [-3.738, 5.886, -9.837], [2.003, 5.806, -9.0], [-1.916, 2.104, -9.108], [-6.021, 5.916, -9.084], [-1.535, 5.828, -8.992], [-1.958, 9.756, -8.929], [2.051, 7.879, -7.732], [1.932, 3.893, -7.59], [-5.876, 3.952, -7.651], [-1.854, 3.921, -7.563], [-1.823, 7.79, -7.591], [0.116, 7.853, -6.235], [-3.891, 3.944, -6.259], [-3.879, 7.808, -6.266], [0.019, 0.004, -6.248], [0.04, 3.91, -6.164], [-3.921, 1.96, -4.852], [-3.921, 5.881, -4.852], [-3.921, 9.802, -4.852], [0.0, 1.96, -4.852], [0.0, 5.881, -4.852], [1.96, 5.881, -3.465], [-1.96, 1.96, -3.465], [-1.96, 5.881, -3.465], [-1.96, 9.802, -3.465], [-5.881, 5.881, -3.465], [1.96, 7.841, -2.079], [-1.96, 3.921, -2.079], [-1.96, 7.841, -2.079], [-5.881, 3.921, -2.079], [1.96, 3.921, -2.079], [-3.921, 7.841, -0.693], [0.0, 0.0, -0.693], [0.0, 3.921, -0.693], [0.0, 7.841, -0.693], [-3.921, 3.921, -0.693], [-3.921, 9.802, 0.693], [0.0, 1.96, 0.693], [0.0, 5.881, 0.693], [-3.921, 1.96, 0.693], [-3.921, 5.881, 0.693], [-1.96, 5.881, 2.079], [-1.96, 9.802, 2.079], [-5.881, 5.881, 2.079], [1.96, 5.881, 2.079], [-1.96, 1.96, 2.079], [-1.96, 7.841, 3.465], [-5.881, 3.921, 3.465], [1.96, 3.921, 3.465], [1.96, 7.841, 3.465], [-1.96, 3.921, 3.465], [0.0, 3.921, 4.852], [0.0, 7.841, 4.852], [-3.921, 3.921, 4.852], [-3.921, 7.841, 4.852], [0.0, 0.0, 4.852], [-1.88, 2.538, 7.252], [-0.094, 5.823, 6.278], [-3.959, 1.999, 6.192], [-3.879, 5.814, 6.292], [-3.937, 9.825, 6.294], [0.177, 1.966, 6.215], [1.848, 6.099, 7.618], [-1.96, 9.747, 7.714], [-1.987, 5.016, 7.662], [-5.733, 6.053, 7.781], [-2.053, 0.535, 8.532], [-2.185, 7.524, 8.605], [1.9, 4.167, 9.085], [-6.266, 2.885, 10.091], [-4.961, 5.451, 10.137], [-3.599, 1.483, 10.259], [-2.111, 4.363, 10.148], [-0.856, 0.292, 10.504], [-3.632, 8.181, 10.414], [0.283, 2.946, 10.409], [-0.799, 6.859, 10.467], [-4.196, 3.587, 11.824], [-2.906, 6.212, 11.907], [-5.508, 7.512, 11.827], [-1.577, 8.837, 11.928], [-4.17, 10.152, 11.914], [-6.8, 4.924, 11.904], [-0.269, 4.941, 11.927], [-1.595, 2.32, 11.904], [1.057, 7.5, 11.954], [-3.537, 8.172, 12.604], [1.705, 5.558, 12.591], [-0.946, 6.884, 12.626], [0.377, 2.959, 12.594], [-4.842, 5.557, 12.619], [-0.919, 0.345, 12.641], [-3.538, 1.642, 12.634], [-2.243, 4.267, 12.618], [-6.146, 2.952, 12.629], [-4.197, 6.87, 13.516], [-2.885, 9.485, 13.534], [-1.58, 5.564, 13.532], [-5.49, 4.252, 13.523], [-0.272, 8.18, 13.541], [-2.894, 2.959, 13.525], [1.048, 4.255, 13.521], [-0.267, 1.654, 13.534], [2.352, 6.862, 13.551], [-4.842, 8.825, 14.407], [-2.234, 7.522, 14.411], [-6.152, 6.216, 14.397], [-0.924, 3.603, 14.396], [0.385, 6.217, 14.41], [-3.541, 4.914, 14.403], [-4.845, 2.296, 14.409], [-2.228, 0.991, 14.41], [-7.45, 3.601, 14.408], [-4.191, 6.869, 15.264], [-1.575, 5.562, 15.27], [1.04, 4.253, 15.264], [-5.494, 4.255, 15.267], [-2.886, 2.951, 15.268], [-0.268, 1.644, 15.27], [-2.885, 9.482, 15.272], [-0.272, 8.177, 15.274], [2.342, 6.869, 15.276], [-4.845, 5.562, 16.146], [-2.23, 4.254, 16.147], [0.384, 2.949, 16.148], [-6.15, 2.95, 16.149], [-3.536, 1.643, 16.15], [-0.921, 0.336, 16.152], [-3.537, 8.173, 16.149], [-0.924, 6.868, 16.15], [1.69, 5.558, 16.147], [-4.191, 3.602, 17.018], [-1.575, 2.294, 17.016], [-6.801, 4.908, 17.012], [-1.575, 8.831, 17.017], [1.038, 7.521, 17.021], [-4.19, 10.135, 17.014], [-2.886, 6.211, 17.012], [-0.271, 4.906, 17.021], [-5.497, 7.521, 17.02], [-4.844, 5.561, 17.879], [-2.231, 4.255, 17.878], [0.383, 2.946, 17.88], [-6.153, 2.948, 17.881], [-3.536, 1.64, 17.881], [-0.921, 0.332, 17.881], [-3.538, 8.175, 17.88], [-0.923, 6.868, 17.879], [1.693, 5.56, 17.88], [-5.5, 4.254, 18.764], [-2.884, 2.947, 18.764], [-0.267, 1.637, 18.764], [-2.885, 9.482, 18.764], [-0.27, 8.175, 18.763], [2.347, 6.867, 18.762], [-4.191, 6.867, 18.762], [-1.576, 5.56, 18.762], [1.038, 4.252, 18.761], [-4.846, 2.291, 19.627], [-2.23, 0.988, 19.624], [-7.457, 3.599, 19.631], [-2.231, 7.522, 19.624], [0.384, 6.216, 19.623], [-4.845, 8.826, 19.629], [-3.537, 4.91, 19.628], [-0.923, 3.597, 19.625], [-6.152, 6.209, 19.627], [-5.496, 4.252, 20.496], [-2.886, 2.947, 20.496], [-0.269, 1.638, 20.498], [-2.884, 9.482, 20.496], [-0.269, 8.175, 20.495], [2.344, 6.87, 20.492], [-4.19, 6.865, 20.492], [-1.575, 5.561, 20.493], [1.037, 4.25, 20.489], [-6.15, 2.947, 21.381], [-3.538, 1.641, 21.374], [-0.92, 0.332, 21.382], [-3.536, 8.173, 21.374], [-0.924, 6.87, 21.37], [1.69, 5.561, 21.364], [-4.844, 5.556, 21.374], [-2.232, 4.254, 21.369], [0.384, 2.944, 21.375]]}}], "notes_on_the_results": {"notes": ["the search could add or remove atoms at the chemical potentials given, as if from a reservoir, and the interface energy includes what that gained; had the two crystals been their only source, with pure elements left over, the same cells would give 2.61 J/m², or less if those elements reacted in turn"]}, "run_times": ["structure search with the learned potential PET-MAD, 6 runs (166 to 267 atoms): 669 to 1,585 s each on 16 vCPUs (AMD EPYC).", "r²SCAN relaxation in our DFT code, 3 runs (230 to 267 atoms): 366 to 1,174 s each on 16 vCPUs (AMD EPYC, Intel Xeon).", "r²SCAN single point in our DFT code (267 atoms): 245 s on 60 vCPUs (AMD EPYC).", "r²SCAN single point in our DFT code, 2 runs (230 to 265 atoms): 207 to 354 s each on 60 vCPUs (Intel Xeon)."]}